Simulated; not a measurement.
{"formula": "SiO2", "space_group": "P6_322", "property": "Seebeck coefficient against doping and temperature", "of": {"carriers": "holes"}, "method": {"name": "Boltzmann equation at a constant relaxation time, on HSE06's bands with spin–orbit coupling, as our own script fitted them to its levels and r²SCAN's", "program": "The DFT code and BoltzTraP2 26.3.1", "known_error": "In our only tests with gaps over 1 eV in r²SCAN, on three oxides and TiCoSb, whose gaps reach 2.2 eV, it fell short of all 14 measured coefficients, typically by a third. Our checks add no k-points between the lines that a note describes, so a value can occasionally be off by several times what they show, above all where many bands cross near an edge, as in a supercell."}, "notes": ["Each mass is that of one parabolic band with as many holes and the same conductivity or Seebeck coefficient.", "The values without an axis are for grains of all orientations side by side.", "While one sign of carrier conducts, the coefficient depends on how the relaxation time changes with energy, and not on its length. The second set of values has scattering in proportion to the density of states, which in doped crystals missed measurements by more, nearly always falling short, and sometimes had the wrong sign.", "Doping only moves the Fermi level in the static crystal's bands, which is crude at 10²¹ per cm³. Phonon drag and polarons are left out, and whether the crystal can be so doped or so heated isn't calculated.", "The remaining notes are on the crystal's structure and ground state.", "The gap in r²SCAN is typically 20 to 30% too narrow, by our tests."], "caution": "Some of these results are doubtful; see the notes after them.", "values": {"net_doping_per_cm3": [1e+18, 1e+19, 1e+20, 1e+21], "seebeck_coefficient_microvolt_per_K": {"300 K": [695, 498, 308, 154], "600 K": [802, 604, 407, 216], "900 K": [838, 640, 441, 244]}, "seebeck_coefficient_with_scattering_by_density_of_states_microvolt_per_K": {"300 K": [582, 384, 197, 79], "600 K": [738, 540, 346, 184], "900 K": [811, 613, 416, 232]}, "seebeck_coefficient_by_axis_microvolt_per_K": {"a": {"300 K": [675, 477, 286, 124], "600 K": [768, 570, 372, 181], "900 K": [810, 612, 414, 219]}, "c": {"300 K": [707, 510, 320, 167], "600 K": [816, 618, 420, 228], "900 K": [847, 648, 450, 252]}}, "conductivity_over_relaxation_time_1e18_per_ohm_m_s": {"300 K": [0.011, 0.11, 1.1, 9.0], "600 K": [0.0087, 0.087, 0.87, 8.2], "900 K": [0.008, 0.08, 0.79, 7.7]}, "conductivity_over_relaxation_time_by_axis_1e18_per_ohm_m_s": {"a": {"300 K": [0.0061, 0.061, 0.58, 4.3], "600 K": [0.0037, 0.037, 0.37, 3.2], "900 K": [0.0029, 0.029, 0.29, 2.7]}, "c": {"300 K": [0.022, 0.22, 2.1, 18], "600 K": [0.019, 0.19, 1.9, 18], "900 K": [0.018, 0.18, 1.8, 18]}}, "fermi_level_below_the_valence_band_top_eV": {"300 K": [-0.13, -0.07, -0.01, 0.07], "600 K": [-0.34, -0.23, -0.1, 0.03], "900 K": [-0.57, -0.39, -0.21, -0.02]}, "conductivity_mass_in_electron_masses": {"300 K": [2.5, 2.5, 2.6, 3.1], "600 K": [3.2, 3.2, 3.2, 3.4], "900 K": [3.5, 3.5, 3.5, 3.6]}, "seebeck_mass_in_electron_masses": {"300 K": [4.8, 4.8, 5.0, 6.3], "600 K": [5.5, 5.5, 5.5, 5.5], "900 K": [4.8, 4.8, 4.8, 4.6]}, "highest_power_factor_over_relaxation_time_1e10_W_per_m_K2_s": {"300 K": 21, "600 K": 38, "900 K": 46}, "doping_at_that_power_factor_per_cm3": {"300 K": 1e+21, "600 K": 1e+21, "900 K": 1e+21}, "seebeck_coefficient_at_that_power_factor_microvolt_per_K": {"300 K": 154, "600 K": 216, "900 K": 244}, "gap_of_these_bands_eV": 7.31}, "structure": {"cell": {"a": 5.035, "c": 8.565}, "sites": [["Si", "4f", "1/3", "2/3", 0.063], ["O", "2c", "1/3", "2/3", 0.25], ["O", "6g", 0.4129, 0, 0]], "relaxed_in": "r²SCAN", "starting_structure": "a calculated one from the Materials Project"}, "ground_state": {"method": "r²SCAN", "program": "dft", "energy_above_hull_meV_per_atom": 13, "magnetic_order": "none"}, "notes_on_the_results": {"notes": ["The bands are r²SCAN's, corrected by a fit to HSE06's own levels at 40 k-points. Near the edges the fit misses a point that is left out of it by about 1 meV, on average.", "The bands have a gap of 7.31 eV, against a gap of 6.17 eV in r²SCAN with spin–orbit coupling.", "Within 0.3 eV of their top, the valence bands have maxima at a point near k = (0, 0, 0.21) (2 valleys), at M (3 valleys, 0.06 eV lower), at Γ (one valley, in one spin–orbit branch, 0.09 eV lower) and at A (one valley, 0.26 eV lower). Here k is in the reciprocal axes of the conventional cell. Valleys with a barrier of under 15 meV between them count as one. Where the coupling parts the spins, a valley that is named for a point may lie beside it. Where two bands cross, the interpolation can make the crossing look like a valley.", "The sums count the calculated bands' states within 1.2 eV of the band edges, with BoltzTraP2's limit on the Fermi function's argument (fd._FD_XMAX) set to 60. For the second set, our script finds the mean squared velocity at each energy in bins of 0.005 meV, on up to eight randomly shifted k-meshes.", "BoltzTraP2 interpolated the bands from 253 k-points that symmetry leaves distinct, and misses further points near the edges by about 2 meV. The crystal's lattice planes lie up to 8.6 Å apart, so each k-point near a band edge was put on a line of 20 across the zone, at right angles to those planes. As a check, the sums were repeated with lines of half as many, and with a Fourier series that is smoother from one line to the next, each time with other random shifts. That changes the given tables of Seebeck coefficients and conductivities by 2% or less, with a coefficient's size taken as at least 86 μV/K and at most 500.", "The highest power factor is sought among the dopings of 10¹⁷ to 10²¹ per cm³ that give the coefficient the carriers' own sign, and leave the Fermi level within 0.5 eV of the gap. At 300, 600 and 900 K it is still rising at one of those limits.", "The remaining notes are on the crystal's structure and ground state.", "The crystal lies 13 meV per atom above another structure of this formula, a measured one (COD 9005017) in space group P3_221."]}, "run_times": {"this_property": ["r²SCAN+SOC single point with band energies, 6 runs (12 atoms, 75 k-points): from 9 s (bands at 10 k-points) to 74 s (bands at 187 k-points) on 16 vCPUs, summing to 2.2 min.", "Gaussian-process model of a hybrid's correction to the bands, 3 runs: 1 to 2 s each on 4 vCPUs (AMD EPYC), summing to 4 s.", "HSE06+SOC single point with band energies, 2 runs (12 atoms, 48 k-points, light settings): 2.1 min (bands at 14 k-points) and 2.5 min (bands at 18 k-points) on 16 vCPUs (AMD EPYC).", "BoltzTraP2, band interpolation and Boltzmann transport, 3 runs (12 atoms, 16 bands): from 76 s (168 irreducible k-points) to 89 s (253 irreducible k-points) on 4 vCPUs (AMD EPYC), summing to 4.2 min.", "BoltzTraP2, band interpolation and search for valleys (12 atoms, 16 bands, 72 irreducible k-points): 6 s on 4 vCPUs (AMD EPYC).", "Together these used 2.1 vCPU-hours."]}}